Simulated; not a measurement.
{"formula": "Hf4Ga3Al", "space_group": "Pmm2", "property": "optical response and colour of a metal", "method": {"name": "r²SCAN", "program": "dft", "known_error": "In our tests on 21 metals, its reflectance near 633 nm missed the measured one by 4 percentage points in the median, but by 19 to 28 in copper, TiN and AuAl₂, and in an earlier test by 38 in VN."}, "notes": ["The spectrum is that of independent particles, without local fields or spin–orbit coupling. The free electrons' damping isn't calculated, but taken as 0.1 eV. The transitions between bands are smeared by 0.1 eV, and their lifetimes, which would smooth peaks and dips, are left out.", "A reflectance is a flat surface's at normal incidence, and the colour is that of its mirror reflection in daylight. They and ε are means over polarisations. The film is free-standing and has that mean ε, and the sunlight is AM1.5G. The sphere is far smaller than the wavelength, and a value for a range is a mean over photon energy.", "The lowest plasmon is taken as the first energy at which ε₁ rises through zero with an ε₂ under 2, or under 5 if that zero is sharp. The strongest peak of energy loss can lie far higher. Over 8 eV ε₁ often grazes zero, so the plasmon can be many eV wide, and another zero could have counted. Its energy hasn't been tested against measurement."], "structure": {"cell": {"a": 3.793, "b": 3.893, "c": 10.103}, "sites": [["Hf", "1a", 0, 0, 0], ["Hf", "1b", 0, 0.5, 0.4977], ["Hf", "1c", 0.5, 0, 0.7098], ["Hf", "1d", 0.5, 0.5, 0.2112], ["Ga", "1a", 0, 0, 0.2747], ["Ga", "1b", 0, 0.5, 0.7721], ["Ga", "1c", 0.5, 0, 0.4363], ["Al", "1d", 0.5, 0.5, 0.9329]], "relaxed_in": "r²SCAN", "starting_structure": "a calculated one from the Alexandria database"}, "values": {"unscreened_plasma_energy_of_free_electrons_eV": 4.25, "least_unscreened_plasma_energy_over_polarisations_eV": 3.14, "polarisation_of_plasmon_and_onset": "along a", "lowest_plasmon_eV": 15.42, "interband_onset_eV": null, "reflectance_percent": {"450 nm": 38, "550 nm": 43, "633 nm": 47, "650 nm": 49}, "permittivity_at_633_nm": {"ε1": -0.35, "ε2": 14}, "interband_ε2": {"0.5 eV": 26, "0.75 eV": 27, "1 eV": 25, "1.25 eV": 22, "1.5 eV": 18, "2 eV": 13, "3 eV": 12, "5 eV": 10}, "plasmonic_quality_−ε1/ε2_at_633_nm": 0.03, "colour_CIELAB": {"L*": 71, "a*": 3, "b*": 5, "C*": 6}, "sunlight_absorbed_by_an_opaque_piece_percent": 48, "daylight_through_a_10_nm_film_percent": 37, "width_of_hyperbolic_range_eV": 0.0, "absorption_of_a_small_sphere_in_water_um2_per_um3": {"400 to 700 nm": 16, "700 to 1350 nm": 6.8}, "mean_interband_ε2_from_800_to_2500_nm": 24}, "ground_state": {"method": "r²SCAN", "program": "dft", "energy_above_hull_meV_per_atom": 22, "magnetic_order": "none"}, "notes_on_the_results": {"notes": ["The free electrons' plasma energy is 4.25 eV (5.7 along a, 3.1 along b and 3.5 along c). The plasmon is given for light polarised along a, where the crystal conducts best. That polarisation's ε₁ first rises through zero at 1.97 eV, but with an ε₂ of 10 that is too damped to count as a plasmon. The lowest zero that is sharp, or has little loss, is the plasmon at 15.42 eV.", "Up to 8 eV, the mean ε₂ of the transitions between bands has local peaks of 28 at 0.7 eV and 13 at 6.0 eV. For light polarised along a, the ε₂ of the transitions between bands is already over 1 at 0.3 eV, the lowest energy that is looked at, so no onset is given. A clear window, in which it stays under 1 just above the plasmon, is looked for only where the plasmon lies under 5 eV.", "At 633 nm, by axis, ε is −0.19 + 10i along a, 3.2 + 12i along b and −4.1 + 19i along c. Depending on the polarisation, it reflects 43% along a, 41% along b and 57% along c, a contrast of 16 points.", "The absorption of a small sphere of it in water has no strong, clear peak between 0.5 and 5 eV, but rises to 36 μm² per μm³ by 5 eV. The sphere's plasmon needs ε₁ near −3.5 and a small ε₂.", "From 0.48 eV to 2.41 eV, ε₁ is negative for one polarisation and positive for another, and that is the widest of several such stretches. But to count as hyperbolic it has to be larger in size than ε₂ in both, and no such range is 0.05 eV wide. Within that stretch it comes nearest at 0.66 eV, where ε is −49 + 25i along a, 15 + 33i along b and −11 + 45i along c."]}, "run_times": {"this_property": ["r²SCAN single point with independent-particle optics (8 atoms, 384 k-points, 192-point k-mesh for the optics, 139 bands, k·p interpolation between the k-points): 1.9 min on 4 vCPUs (AMD EPYC)."]}}